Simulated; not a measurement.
{"material": "amorphous Si₁O₁.₇₁N₀.₁₉ on monolayer WSe₂", "family": "amorphous insulators on monolayer channels", "design": {"channel": "WSe2", "host": "Si", "guest": null, "share": 0.3, "nitrogen": 0.1}, "what": "one periodic stack of amorphous Si₁O₁.₇₁N₀.₁₉ and monolayer WSe₂, with two interfaces", "formula": "W12H8N10O85Se24Si48", "method": "A stack is periodic, with one perfect trigonal prismatic sheet of 12 formula units between the two faces of a film of the insulator. The film was melted and quenched alone by the learned potential PET-MAD, with every mass set to 25 u, and four hydrogens on each face, which extra anions balance (two H₂O in an oxide). Restraints kept it within 21 Å, the anions apart, and each hydrogen on an anion near its face. That potential, with D3's dispersion, laid the sheet on the film and set the stack's height. Then r²SCAN+rVV10 relaxed its atoms for up to about eight steps at Γ, and r²SCAN at one other k-point lined up the sheet and the film's middle by the potentials at their atoms. The insulator's edges are medians over 6 cells of the glass alone, which PET-MAD quenched and r²SCAN relaxed. They are from PBE0 with 1/ε∞ of exact exchange, in one snapshot of PET-MAD's zero-point and 300 K vibrations. The sheet is cut from the 2H crystal, as r²SCAN+rVV10 relaxes that. Its edges are the free sheet's in HSE06, each moved as spin–orbit coupling moves r²SCAN's. The code is our DFT code, but for the crystal, the spin–orbit shifts and the glass's ε∞, which are VASP's.", "check_against_measurements": {"summary": "This method failed its check, against 20 barriers for holes by photoemission on MoS₂ and WS₂ of one or more layers. A change of insulator was 1.31 eV off (root mean square), where 0.5 was allowed and predicting no change gives 1.28. The values were 1.0 eV off, and the worst, one each of TiO₂ and ZnO, 2.5 eV. Three changes of channel on silica were 0.95 eV off, against 0.57. Six conduction edges by internal photoemission were from 0.4 eV too low to 1.4 eV too high. These figures are from before hydrogen was tethered to the anions in the melt. The channel's gap, which the barrier for electrons subtracts, is unchecked, as are the density, the permittivity and the bonds.", "properties": {}}, "caveats": ["The barriers rest on the dipoles of the film's faces, which the potential and the assumed amount of hydrogen set, and the standard errors leave that out. The potential feels no long-range field, and nothing keeps a film unpolarised. So a stack's barriers are for the film's middle, between faces whose own can differ by 2 eV. An insulator that is grown on a sheet may meet it quite differently, and its screening of the sheet's gap isn't included.", "A stack has a gap if r²SCAN gives it over 0.3 eV at its one k-point. The others are averaged in, and the mean is unsound if they are the majority.", "By our own rule, a cell is partly crystallised if its cations' strongest Bragg peak is over half a perfect crystal's. Glassy ones have 0.15 to 0.4 of it, and some lie between.", "The hybrid's gaps of these glasses can miss those of real films by about 2 eV either way. Silica's is 9.9 eV against a measured 8.9 (Afanas'ev and Stesmans, 2000).", "The quick quench leaves defects in some films, such as molecules of water, or silicon with under four anions."], "against_photoemission": "This very pair wasn't compared. In the check's SiO₂ on multilayer WSe₂, the insulator's conduction edge over the channel's valence edge is 0.41 eV below one group's measured value. Nitrogen moves the valence edge, and this design may miss by another amount.", "this_stack": {"electron_barrier_ev": 2.529, "hole_barrier_ev": 4.255, "r2scan_gap_at_one_k_point_ev": 2.304}, "mean_of_all_stacks": {"electron_barrier_ev": 2.07, "hole_barrier_ev": 4.713, "percent_with_a_gap": 100.0}, "partly_crystallised": false, "strongest_bragg_peak_of_the_cations": 0.141, "closest_pair_across_without_hydrogen": {"atoms": "Se–O", "angstrom": 3.13}, "hydrogens_on_no_anion": 0, "oxygens_with_two_or_more_hydrogens": 0, "silicons_with_under_four_anions": 2, "quench_ps": 13.8, "structure_from_learned_potential": {"lattice_angstrom": [[11.424, 0.0, 0.0], [-5.712, 9.894, 0.0], [0.0, 0.0, 28.808]], "sites_fractional": [["W", 0.1438, 0.6402, 0.054], ["Se", 0.8109, 0.3071, 0.996], ["Se", 0.8105, 0.3079, 0.1113], ["W", 0.3104, 0.9735, 0.054], ["Se", 0.9779, 0.6413, 0.9962], ["Se", 0.9767, 0.64, 0.1115], ["W", 0.1429, 0.1403, 0.0541], ["Se", 0.8111, 0.8076, 0.996], ["Se", 0.8091, 0.8069, 0.1114], ["W", 0.31, 0.4745, 0.0537], ["Se", 0.9773, 0.1408, 0.9961], ["Se", 0.9764, 0.1405, 0.1117], ["W", 0.4768, 0.8067, 0.0535], ["Se", 0.1436, 0.4742, 0.996], ["Se", 0.1439, 0.4739, 0.1118], ["W", 0.4768, 0.3064, 0.0532], ["Se", 0.1426, 0.9724, 0.997], ["Se", 0.1438, 0.9739, 0.1117], ["W", 0.6434, 0.6408, 0.0533], ["Se", 0.3097, 0.3072, 0.9963], ["Se", 0.3111, 0.3076, 0.1112], ["W", 0.8103, 0.9741, 0.0537], ["Se", 0.4769, 0.6404, 0.9956], ["Se", 0.4772, 0.6406, 0.1113], ["W", 0.6445, 0.1404, 0.0538], ["Se", 0.3098, 0.807, 0.9962], ["Se", 0.3109, 0.8074, 0.1115], ["W", 0.8112, 0.4742, 0.0534], ["Se", 0.4776, 0.1391, 0.9963], ["Se", 0.4776, 0.1409, 0.1113], ["W", 0.9764, 0.8066, 0.0543], ["Se", 0.6442, 0.474, 0.9957], ["Se", 0.6426, 0.4726, 0.1102], ["W", 0.9774, 0.3075, 0.0539], ["Se", 0.6439, 0.974, 0.9959], ["Se", 0.6429, 0.9729, 0.1112], ["O", 0.3087, 0.4133, 0.4015], ["O", 0.489, 0.5306, 0.6446], ["O", 0.4884, 0.3075, 0.461], ["Si", 0.6375, 0.6356, 0.6262], ["O", 0.5238, 0.9592, 0.262], ["O", 0.1485, 0.537, 0.6177], ["O", 0.7436, 0.4751, 0.8136], ["Si", 0.2372, 0.4846, 0.3717], ["O", 0.2517, 0.3792, 0.6049], ["O", 0.101, 0.9704, 0.5084], ["Si", 0.0008, 0.4965, 0.3539], ["N", 0.4739, 0.9209, 0.5317], ["O", 0.6385, 0.1858, 0.4643], ["Si", 0.6343, 0.4244, 0.7639], ["O", 0.8209, 0.481, 0.8882], ["O", 0.2915, 0.6355, 0.39], ["Si", 0.0791, 0.9128, 0.5615], ["Si", 0.0857, 0.7348, 0.8097], ["Si", 0.8911, 0.1988, 0.6943], ["O", 0.656, 0.6008, 0.8656], ["Si", 0.7638, 0.1591, 0.4556], ["O", 0.4019, 0.2728, 0.63], ["O", 0.4376, 0.8629, 0.8], ["O", 0.804, 0.206, 0.4011], ["N", 0.5523, 0.3173, 0.8821], ["O", 0.0894, 0.5805, 0.3085], ["N", 0.635, 0.6714, 0.5678], ["Si", 0.6889, 0.0552, 0.2603], ["O", 0.3527, 0.2497, 0.3426], ["O", 0.9932, 0.6773, 0.246], ["Si", 0.7731, 0.07, 0.6045], ["O", 0.6734, 0.0579, 0.8043], ["O", 0.9966, 0.0336, 0.4337], ["O", 0.3033, 0.4629, 0.3228], ["O", 0.2261, 0.359, 0.7749], ["Si", 0.0528, 0.4811, 0.6643], ["Si", 0.7539, 0.8965, 0.3233], ["O", 0.2843, 0.3452, 0.6919], ["O", 0.802, 0.2116, 0.7345], ["Si", 0.3805, 0.9198, 0.8403], ["O", 0.8971, 0.9227, 0.3475], ["O", 0.1124, 0.7915, 0.5765], ["O", 0.591, 0.3044, 0.3077], ["O", 0.436, 0.4765, 0.5021], ["O", 0.8088, 0.8538, 0.5029], ["Si", 0.3547, 0.1694, 0.5865], ["O", 0.1075, 0.4019, 0.539], ["Si", 0.705, 0.899, 0.6866], ["Si", 0.3575, 0.3817, 0.6428], ["Si", 0.5924, 0.8973, 0.7869], ["O", 0.4394, 0.8579, 0.4364], ["O", 0.5099, 0.176, 0.3871], ["O", 0.2179, 0.8185, 0.841], ["O", 0.7649, 0.5912, 0.2949], ["N", 0.9793, 0.575, 0.678], ["Si", 0.7452, 0.1165, 0.3554], ["O", 0.0174, 0.5734, 0.8219], ["Si", 0.6811, 0.4746, 0.8682], ["O", 0.7164, 0.4612, 0.715], ["Si", 0.4588, 0.1955, 0.3364], ["Si", 0.9772, 0.2535, 0.5312], ["O", 0.1685, 0.8468, 0.6709], ["Si", 0.433, 0.9384, 0.4812], ["Si", 0.3829, 0.4006, 0.3542], ["O", 0.8401, 0.3104, 0.8213], ["O", 0.9748, 0.7796, 0.822], ["O", 0.8015, 0.415, 0.2513], ["Si", 0.1709, 0.3514, 0.723], ["Si", 0.0876, 0.089, 0.4809], ["Si", 0.495, 0.6206, 0.5297], ["O", 0.0274, 0.2127, 0.717], ["O", 0.4462, 0.9164, 0.8905], ["O", 0.8431, 0.4125, 0.3417], ["O", 0.3681, 0.9057, 0.6166], ["O", 0.0732, 0.4111, 0.37], ["N", 0.207, 0.025, 0.5982], ["O", 0.7668, 0.6005, 0.2025], ["O", 0.7493, 0.9403, 0.576], ["N", 0.8098, 0.0524, 0.6617], ["O", 0.0079, 0.5993, 0.3934], ["Si", 0.3636, 0.3781, 0.7978], ["O", 0.1487, 0.4765, 0.7067], ["Si", 0.3946, 0.9226, 0.2941], ["O", 0.3839, 0.0424, 0.4643], ["O", 0.7454, 0.5847, 0.6364], ["Si", 0.3939, 0.1904, 0.8633], ["N", 0.6222, 0.8793, 0.7323], ["Si", 0.0557, 0.734, 0.704], ["O", 0.6543, 0.7367, 0.3158], ["O", 0.6277, 0.2673, 0.7715], ["O", 0.4742, 0.1392, 0.574], ["O", 0.7132, 0.0009, 0.4644], ["O", 0.6534, 0.5903, 0.7728], ["Si", 0.7426, 0.3311, 0.2996], ["Si", 0.6241, 0.5883, 0.3056], ["N", 0.7759, 0.9722, 0.2695], ["O", 0.2976, 0.1099, 0.9075], ["O", 0.121, 0.7519, 0.755], ["O", 0.5445, 0.4978, 0.3507], ["O", 0.4363, 0.5288, 0.8201], ["O", 0.6304, 0.0641, 0.607], ["O", 0.5532, 0.7335, 0.4878], ["Si", 0.3734, 0.3171, 0.4923], ["O", 0.2561, 0.8176, 0.2668], ["O", 0.4015, 0.854, 0.3421], ["O", 0.406, 0.0733, 0.8354], ["O", 0.3435, 0.2478, 0.5423], ["O", 0.2304, 0.2197, 0.4658], ["Si", 0.9059, 0.8979, 0.4027], ["Si", 0.5055, 0.1843, 0.4435], ["Si", 0.6975, 0.8504, 0.4674], ["Si", 0.2189, 0.8863, 0.6181], ["O", 0.8854, 0.2027, 0.5774], ["O", 0.6907, 0.7779, 0.6548], ["O", 0.9101, 0.7306, 0.7057], ["O", 0.8887, 0.2588, 0.4877], ["O", 0.3206, 0.262, 0.8375], ["Si", 0.8705, 0.4572, 0.8363], ["Si", 0.1055, 0.7195, 0.2865], ["O", 0.3612, 0.6051, 0.5571], ["Si", 0.7265, 0.2078, 0.7822], ["Si", 0.0675, 0.7592, 0.3845], ["N", 0.6809, 0.9576, 0.3576], ["O", 0.749, 0.8149, 0.42], ["Si", 0.3399, 0.794, 0.3921], ["Si", 0.8321, 0.5722, 0.2477], ["O", 0.9233, 0.8534, 0.5787], ["O", 0.0191, 0.142, 0.5184], ["Si", 0.2188, 0.4861, 0.5794], ["O", 0.9776, 0.8081, 0.4106], ["Si", 0.5983, 0.6378, 0.8162], ["Si", 0.826, 0.5778, 0.682], ["O", 0.468, 0.3554, 0.7657], ["O", 0.5323, 0.527, 0.2584], ["O", 0.7221, 0.1293, 0.21], ["O", 0.2208, 0.8279, 0.4035], ["O", 0.3869, 0.0565, 0.3076], ["O", 0.6232, 0.7915, 0.8186], ["O", 0.934, 0.324, 0.6584], ["Si", 0.4876, 0.0047, 0.5802], ["N", 0.7394, 0.1809, 0.3032], ["Si", 0.781, 0.8273, 0.5575], ["O", 0.0735, 0.792, 0.3292], ["H", 0.7896, 0.2236, 0.2083], ["H", 0.8157, 0.9497, 0.2419], ["H", 0.4456, 0.5222, 0.2592], ["H", 0.672, 0.5721, 0.2066], ["H", 0.5964, 0.2718, 0.8995], ["H", 0.9993, 0.8468, 0.8457], ["H", 0.2673, 0.1625, 0.9245], ["H", 0.479, 0.8538, 0.8924]]}, "structure_after_r2scan": {"lattice_angstrom": [[11.424, 0.0, 0.0], [-5.712, 9.894, 0.0], [0.0, 0.0, 28.808]], "sites_fractional": [["W", 0.1302, 0.6235, 0.0534], ["Se", 0.7969, 0.2901, 0.9953], ["Se", 0.7976, 0.2913, 0.111], ["W", 0.2972, 0.9568, 0.0535], ["Se", 0.9641, 0.6243, 0.9954], ["Se", 0.964, 0.623, 0.1115], ["W", 0.1296, 0.1228, 0.0536], ["Se", 0.7971, 0.7901, 0.9954], ["Se", 0.7962, 0.7903, 0.1115], ["W", 0.2969, 0.4573, 0.0534], ["Se", 0.9634, 0.1231, 0.9954], ["Se", 0.9631, 0.1233, 0.1114], ["W", 0.4633, 0.79, 0.0533], ["Se", 0.1302, 0.4571, 0.9953], ["Se", 0.1302, 0.4568, 0.1114], ["W", 0.4634, 0.289, 0.0529], ["Se", 0.1289, 0.955, 0.996], ["Se", 0.1303, 0.9566, 0.1117], ["W", 0.6299, 0.6239, 0.0533], ["Se", 0.2963, 0.2904, 0.9957], ["Se", 0.2973, 0.2901, 0.1111], ["W", 0.7966, 0.9566, 0.0534], ["Se", 0.4634, 0.6237, 0.9952], ["Se", 0.4633, 0.6235, 0.1114], ["W", 0.6303, 0.1232, 0.0536], ["Se", 0.2963, 0.79, 0.9954], ["Se", 0.2969, 0.7901, 0.1115], ["W", 0.7978, 0.4577, 0.0532], ["Se", 0.4644, 0.1224, 0.9954], ["Se", 0.4638, 0.1235, 0.1115], ["W", 0.963, 0.7895, 0.0539], ["Se", 0.6309, 0.4577, 0.9954], ["Se", 0.6289, 0.4554, 0.1105], ["W", 0.9639, 0.2901, 0.0532], ["Se", 0.6302, 0.9568, 0.9954], ["Se", 0.6296, 0.956, 0.1114], ["O", 0.3278, 0.4274, 0.403], ["O", 0.4862, 0.5346, 0.6449], ["O", 0.4931, 0.3111, 0.4622], ["Si", 0.6355, 0.6386, 0.6269], ["O", 0.5328, 0.9639, 0.2625], ["O", 0.1471, 0.5396, 0.6174], ["O", 0.7409, 0.4765, 0.8142], ["Si", 0.2548, 0.4996, 0.3744], ["O", 0.2511, 0.3823, 0.6037], ["O", 0.1003, 0.9768, 0.5093], ["Si", 0.0158, 0.5044, 0.3553], ["N", 0.4797, 0.9261, 0.5316], ["O", 0.6112, 0.146, 0.4649], ["Si", 0.6339, 0.4277, 0.7644], ["O", 0.8176, 0.4811, 0.8888], ["O", 0.3087, 0.6505, 0.3928], ["Si", 0.0806, 0.9174, 0.562], ["Si", 0.0839, 0.7377, 0.8098], ["Si", 0.8899, 0.202, 0.6948], ["O", 0.6544, 0.6022, 0.8662], ["Si", 0.7597, 0.1528, 0.4567], ["O", 0.4035, 0.2785, 0.6296], ["O", 0.4375, 0.8657, 0.8006], ["O", 0.7938, 0.207, 0.403], ["N", 0.5485, 0.3181, 0.8827], ["O", 0.1045, 0.5884, 0.31], ["N", 0.6345, 0.6751, 0.5685], ["Si", 0.697, 0.0618, 0.26], ["O", 0.3656, 0.2647, 0.3412], ["O", 0.0048, 0.6809, 0.2466], ["Si", 0.7741, 0.0718, 0.6049], ["O", 0.6738, 0.0608, 0.8047], ["O", 0.0005, 0.0369, 0.4328], ["O", 0.319, 0.4802, 0.3248], ["O", 0.2268, 0.3642, 0.7746], ["Si", 0.0517, 0.4838, 0.6643], ["Si", 0.7661, 0.9032, 0.3216], ["O", 0.2807, 0.3462, 0.6911], ["O", 0.7999, 0.2134, 0.7347], ["Si", 0.3793, 0.9234, 0.8405], ["O", 0.9053, 0.9227, 0.3468], ["O", 0.1131, 0.7952, 0.5761], ["O", 0.6055, 0.3155, 0.3106], ["O", 0.4382, 0.4795, 0.503], ["O", 0.8115, 0.8493, 0.5035], ["Si", 0.3569, 0.1725, 0.5868], ["O", 0.1051, 0.4064, 0.5383], ["Si", 0.7043, 0.9022, 0.6874], ["Si", 0.3558, 0.3848, 0.6424], ["Si", 0.592, 0.9001, 0.7879], ["O", 0.4596, 0.883, 0.4355], ["O", 0.507, 0.1774, 0.3876], ["O", 0.217, 0.8213, 0.8405], ["O", 0.7777, 0.598, 0.2947], ["N", 0.9786, 0.5782, 0.6781], ["Si", 0.7486, 0.1184, 0.3563], ["O", 0.0138, 0.5765, 0.8219], ["Si", 0.6778, 0.475, 0.8692], ["O", 0.717, 0.4659, 0.7156], ["Si", 0.4674, 0.2051, 0.3358], ["Si", 0.9739, 0.2579, 0.5312], ["O", 0.1688, 0.8486, 0.6706], ["Si", 0.4586, 0.9667, 0.4811], ["Si", 0.399, 0.4161, 0.3546], ["O", 0.8394, 0.3133, 0.8214], ["O", 0.9698, 0.7771, 0.823], ["O", 0.8131, 0.4195, 0.2525], ["Si", 0.1701, 0.355, 0.723], ["Si", 0.0892, 0.0942, 0.4805], ["Si", 0.4957, 0.6246, 0.53], ["O", 0.0261, 0.2166, 0.7179], ["O", 0.4446, 0.9238, 0.8909], ["O", 0.8589, 0.4165, 0.3425], ["O", 0.3687, 0.9077, 0.6162], ["O", 0.0901, 0.4224, 0.3733], ["N", 0.2093, 0.0284, 0.5985], ["O", 0.7809, 0.6024, 0.2015], ["O", 0.7523, 0.9449, 0.575], ["N", 0.8108, 0.0551, 0.6622], ["O", 0.0191, 0.6062, 0.3945], ["Si", 0.3632, 0.3813, 0.798], ["O", 0.1482, 0.4801, 0.7065], ["Si", 0.4044, 0.9314, 0.2942], ["O", 0.3728, 0.0426, 0.4661], ["O", 0.7434, 0.588, 0.6371], ["Si", 0.391, 0.1914, 0.8633], ["N", 0.6214, 0.8811, 0.7331], ["Si", 0.0559, 0.7375, 0.704], ["O", 0.665, 0.7451, 0.3107], ["O", 0.6272, 0.2704, 0.7715], ["O", 0.4765, 0.1422, 0.5749], ["O", 0.7252, 0.0006, 0.4648], ["O", 0.6532, 0.5936, 0.7735], ["Si", 0.7549, 0.3375, 0.3008], ["Si", 0.6369, 0.5956, 0.3043], ["N", 0.7906, 0.9855, 0.269], ["O", 0.2918, 0.106, 0.9062], ["O", 0.1204, 0.7554, 0.755], ["O", 0.5608, 0.5125, 0.3513], ["O", 0.4359, 0.5316, 0.8206], ["O", 0.6317, 0.0659, 0.6078], ["O", 0.5557, 0.7346, 0.4871], ["Si", 0.3754, 0.3207, 0.4929], ["O", 0.2663, 0.8252, 0.2675], ["O", 0.4139, 0.867, 0.3428], ["O", 0.4059, 0.0769, 0.8344], ["O", 0.3438, 0.2483, 0.5421], ["O", 0.2337, 0.2243, 0.4654], ["Si", 0.9117, 0.8994, 0.4023], ["Si", 0.4925, 0.1799, 0.4432], ["Si", 0.7024, 0.8473, 0.4674], ["Si", 0.22, 0.8885, 0.6179], ["O", 0.8879, 0.2055, 0.5783], ["O", 0.6889, 0.7817, 0.6548], ["O", 0.9108, 0.7351, 0.7054], ["O", 0.8753, 0.2608, 0.49], ["O", 0.3188, 0.264, 0.8372], ["Si", 0.868, 0.4592, 0.837], ["Si", 0.1164, 0.7253, 0.2873], ["O", 0.36, 0.6079, 0.5564], ["Si", 0.7252, 0.2102, 0.7826], ["Si", 0.0782, 0.7658, 0.3853], ["N", 0.6958, 0.9619, 0.3583], ["O", 0.7549, 0.8136, 0.4199], ["Si", 0.3549, 0.8092, 0.3936], ["Si", 0.8437, 0.5759, 0.2475], ["O", 0.9254, 0.8584, 0.5801], ["O", 0.0166, 0.1496, 0.5152], ["Si", 0.2175, 0.4895, 0.5788], ["O", 0.9863, 0.813, 0.4112], ["Si", 0.5982, 0.6408, 0.817], ["Si", 0.8258, 0.5817, 0.6825], ["O", 0.4674, 0.3591, 0.7656], ["O", 0.542, 0.5234, 0.2587], ["O", 0.7221, 0.1358, 0.2101], ["O", 0.2315, 0.837, 0.4039], ["O", 0.3981, 0.0677, 0.3062], ["O", 0.6235, 0.7947, 0.8192], ["O", 0.933, 0.3268, 0.6587], ["Si", 0.4897, 0.0066, 0.5802], ["N", 0.7438, 0.1835, 0.3044], ["Si", 0.7829, 0.8296, 0.5582], ["O", 0.0831, 0.7971, 0.3298], ["H", 0.8065, 0.2155, 0.2029], ["H", 0.8231, 0.9572, 0.2407], ["H", 0.461, 0.5291, 0.256], ["H", 0.6839, 0.5639, 0.202], ["H", 0.5904, 0.273, 0.9018], ["H", 0.9968, 0.8693, 0.83], ["H", 0.252, 0.1516, 0.9222], ["H", 0.4672, 0.8544, 0.8961]]}, "definitions": "The barrier for holes is the channel's valence edge less the insulator's, and that for electrons is the insulator's conduction edge less the channel's. By our own rule, the glass's valence edge passes over one filled level for every 20 anions, which in oxides usually puts it 0.2 to 0.7 eV under the highest, and with nitrogen can put it further. Its conduction edge passes over up to as many empty levels that are spread over fewer than ten atoms.", "run_times": ["r²SCAN and HSE06 on the channel in our DFT code, 2 runs (3 to 12 atoms): 24 to 45 s each on 16 vCPUs (AMD EPYC, Intel Xeon).", "melt, quench and vibrations of the glass with PET-MAD, 6 runs (119 atoms): 1,652 to 2,579 s each on 4 vCPUs (AMD EPYC).", "r²SCAN relaxation of the glass in our DFT code, 6 runs (119 atoms): 101 to 241 s each on 16 vCPUs (AMD EPYC, Intel Xeon).", "levels of the glass in our DFT code, once with HSE06 and twice with dielectric-dependent PBE0, 6 runs (119 atoms): 208 to 285 s each on 16 vCPUs (AMD EPYC).", "melt and quench of the film with PET-MAD, 16 runs (151 atoms): 2,203 to 2,420 s each on 4 vCPUs (AMD EPYC).", "relaxation of the sheet on the film with PET-MAD and D3, 16 runs (187 atoms): 458 to 989 s each on 4 vCPUs (AMD EPYC).", "r²SCAN+rVV10 relaxation of the stack in our DFT code, 16 runs (187 atoms): 73 to 184 s each on 16 vCPUs (AMD EPYC, Intel Xeon)."]}